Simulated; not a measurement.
{"formula": "CaHfSb2", "space_group": "R-3m", "property": "optical response and colour of a metal", "method": {"name": "r²SCAN+rVV10", "program": "dft", "known_error": "In our tests on 21 metals, its reflectance near 633 nm missed the measured one by 4 percentage points in the median, but by 19 to 28 in copper, TiN and AuAl₂, and in an earlier test by 38 in VN."}, "notes": ["The spectrum is that of independent particles, without local fields or spin–orbit coupling. The free electrons' damping isn't calculated, but taken as 0.1 eV. The transitions between bands are smeared by 0.1 eV, and their lifetimes, which would smooth peaks and dips, are left out.", "A reflectance is a flat surface's at normal incidence, and the colour is that of its mirror reflection in daylight. They and ε are means over polarisations. The film is free-standing and has that mean ε, and the sunlight is AM1.5G. The sphere is far smaller than the wavelength, and a value for a range is a mean over photon energy. The dip is the lowest clear local minimum from 390 to 750 nm, and its place is only rough.", "The lowest plasmon is taken as the first energy at which ε₁ rises through zero with an ε₂ under 2, or under 5 if that zero is sharp. The strongest peak of energy loss can lie far higher. Over 8 eV ε₁ often grazes zero, so the plasmon can be many eV wide, and another zero could have counted. Its energy hasn't been tested against measurement."], "values": {"unscreened_plasma_energy_of_free_electrons_eV": 2.59, "least_unscreened_plasma_energy_over_polarisations_eV": 2.12, "polarisation_of_plasmon_and_onset": "across c", "lowest_plasmon_eV": 14.9, "interband_onset_eV": null, "reflectance_percent": {"450 nm": 32, "550 nm": 32, "633 nm": 46, "650 nm": 49}, "permittivity_at_633_nm": {"ε1": 0.66, "ε2": 9.6}, "dip_in_reflectance": {"wavelength_nm": 520, "reflectance_percent": 31}, "interband_ε2": {"0.5 eV": 2.8, "0.75 eV": 2.8, "1 eV": 19, "1.25 eV": 22, "1.5 eV": 20, "2 eV": 8.9, "3 eV": 9.7, "5 eV": 9.9}, "colour_CIELAB": {"L*": 66, "a*": 11, "b*": 3, "C*": 11}, "sunlight_absorbed_by_an_opaque_piece_percent": 57, "daylight_through_a_10_nm_film_percent": 48, "width_of_hyperbolic_range_eV": 0.0, "absorption_of_a_small_sphere_in_water_um2_per_um3": {"400 to 700 nm": 15, "700 to 1350 nm": 4.6}, "mean_interband_ε2_from_800_to_2500_nm": 14}, "structure": {"cell": {"a": 4.191, "c": 21.771}, "sites": [["Ca", "3a", 0, 0, 0], ["Hf", "3b", 0, 0, 0.5], ["Sb", "6c", 0, 0, 0.2418]], "relaxed_in": "r²SCAN+rVV10", "starting_structure": "a calculated one from the Alexandria database"}, "ground_state": {"method": "r²SCAN+rVV10", "program": "dft", "energy_above_hull_meV_per_atom": 0, "magnetic_order": "none"}, "notes_on_the_results": {"notes": ["The free electrons' plasma energy is 2.59 eV (2.8 across c and 2.1 along c). The plasmon is given for light polarised across c, where the crystal conducts best. That polarisation's ε₁ first rises through zero at 0.59 eV, but with an ε₂ of 5.6 that is too damped to count as a plasmon. The lowest zero that is sharp, or has little loss, is the plasmon at 14.90 eV.", "Up to 8 eV, the mean ε₂ of the transitions between bands has local peaks of 22 at 1.2 eV, 13 at 4.2 eV and 6.2 at 7.3 eV. For light polarised across c, the ε₂ of the transitions between bands is already over 1 at 0.3 eV, the lowest energy that is looked at, so no onset is given. A clear window, in which it stays under 1 just above the plasmon, is looked for only where the plasmon lies under 5 eV.", "At 633 nm, by axis, ε is −3.6 + 9.8i across c and 9.2 + 9.1i along c. Depending on the polarisation, it reflects 51% across c and 35% along c, a contrast of 16 points.", "Between 0.5 and 5 eV, a small sphere of it in water absorbs with its most prominent peak at 2.12 eV, where its cross-section for each volume is 20 μm² per μm³ and ε is −0.56 + 7.4i for the polarisation that absorbs most. By 5 eV that cross-section has risen further, to 54. The sphere's plasmon needs ε₁ near −3.5 and a small ε₂.", "From 1.62 eV to 2.15 eV, ε₁ is negative for one polarisation and positive for another, and that is the widest of several such stretches. But to count as hyperbolic it has to be larger in size than ε₂ in both, and no such range is 0.05 eV wide. Within that stretch it comes nearest at 1.84 eV, where ε is −6.4 + 14i across c and 9.4 + 9.4i along c."]}, "run_times": {"this_property": ["r²SCAN+rVV10 single point with independent-particle optics (4 atoms, 578 k-points, 41 empty bands): 50 min on 4 vCPUs (AMD EPYC)."]}}